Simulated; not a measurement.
{"formula": "SrIrO3", "space_group": "Cmcm", "property": "electric field gradients and quadrupole couplings", "method": {"name": "r²SCAN", "program": "dft", "known_error": "These runs use the DFT code's usual PAW data, as the ground state did."}, "notes": ["The gradients are for atoms at rest. Vzz is the tensor's principal value of largest size. A coupling is the size of eQVzz/h, for the isotope's tabulated quadrupole moment Q (Stone, IAEA, INDC(NDS)-0833, 2021). A site's number counts its element's sites in the structure's order.", "Spin–orbit coupling is left out, which can move the gradients at and beside Ir. In our tests it moved some heavy elements' by next to nothing, and Bi's in Bi₂Se₃ by over half.", "The gradient at Ir depends on how its open d shell is filled, which spin–orbit coupling, left out here, can change. In our tests on four salts of Fe with nearly degenerate d orbitals, the splittings were mostly 1.6 to 3 times too large.", "The remaining notes are on the crystal's structure and ground state.", "Without a U, r²SCAN can turn an insulating oxide or halide with moments into a metal.", "The magnetic orders were compared without spin–orbit coupling, which is strong on Ir, and can change which is lowest.", "r²SCAN can give a metal moments that are too large, or that the real one lacks, and can choose the wrong order."], "caution": "Some of these results are doubtful; see the notes after them.", "structure": {"cell": {"a": 3.231, "b": 10.178, "c": 7.474}, "sites": [["Sr", "4c", 0, 0.2482, 0.25], ["Ir", "4a", 0, 0, 0], ["O", "4c", 0, 0.934, 0.25], ["O", "8f", 0, 0.3805, 0.5453]], "relaxed_in": "r²SCAN", "starting_structure": "a calculated one from the Open Quantum Materials Database"}, "values": {"sites": {"Sr": {"Vzz_1e21_V_per_m2": 4.46, "asymmetry": 0.55, "isotope": "87Sr", "quadrupole_coupling_size_MHz": 32.9, "highest_NQR_line_MHz": 5.35}, "Ir": {"Vzz_1e21_V_per_m2": 5.62, "asymmetry": 0.68, "Vzz_axis": "along a", "isotope": "191Ir", "quadrupole_coupling_size_MHz": 111, "highest_NQR_line_MHz": 59.5}, "O1": {"Vzz_1e21_V_per_m2": 10.2, "asymmetry": 0.28, "isotope": "17O", "quadrupole_coupling_size_MHz": 6.3, "highest_NQR_line_MHz": 1.86}, "O2": {"Vzz_1e21_V_per_m2": -8.95, "asymmetry": 0.88, "isotope": "17O", "quadrupole_coupling_size_MHz": 5.54, "highest_NQR_line_MHz": 1.5}}}, "ground_state": {"method": "r²SCAN", "program": "dft", "energy_above_hull_meV_per_atom": 0, "magnetic_order": "antiferromagnetic"}, "notes_on_the_results": {"notes": ["By Löwdin's projections in the DFT code, Ir's d orbitals hold 7.05 electrons, and dxy + dx²−y² − (dxz + dyz)/2 − dz² is +0.28, with z along the axis of Vzz. These counts move charge from anions to cations, so they compare only between sites with like neighbours, and to about 0.03 electron. A positive imbalance makes Vzz more positive, but uneven p orbitals, which aren't counted, often outweigh it.", "The gradient at Ir is less sure than the known error says.", "At Sr, O1 and O2, a coarser mesh of k-points may change the gradient by up to a quarter, or by 0.04 × 10²¹ V/m² where it is small.", "The gradients are those of the magnetic state, whose order, uneven filling of the orbitals or slight distortion can give a site a gradient or an asymmetry that the structure's symmetry forbids. Where it makes a site's atoms differ, the largest is given. Vzz runs from +4.25 to +4.46 at Sr and from +9.8 to +10.2 at O1. An NQR line leaves out the hyperfine field of that order, which would split it.", "Where the asymmetry is near 1, Vzz's sign and axis say little."]}, "run_times": {"this_property": ["r²SCAN single point with electric field gradients (20 atoms, 900 k-points, spin-polarised): 1.9 min on 16 vCPUs (Intel Xeon).", "r²SCAN single point with electric field gradients on a coarser k-mesh as a check (20 atoms, 384 k-points, spin-polarised): 2.0 min on 4 vCPUs (Intel Xeon).", "r²SCAN single point (20 atoms, 384 k-points, spin-polarised): 60 s on 16 vCPUs (AMD EPYC).", "Together these used 55 vCPU-minutes."]}}